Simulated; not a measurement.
{"formula": "Ba2RhPt3Sb4", "space_group": "P-4m2", "property": "plasma frequency and Fermi velocity", "method": {"name": "r²SCAN", "program": "The DFT code and BoltzTraP2 26.3.1", "known_error": "In our tests on 28 metals, its plasma frequencies missed the measured ones by 13% in the median and were mostly too high, most of all in the magnets Fe and FeSn, at 1.7 and 2.6 times the measured."}, "notes": ["BoltzTraP2 interpolated the bands from 3654 irreducible k-points. The sums over the Fermi surface are at 300 K, without spin–orbit coupling. The plasma frequency is Drude's, unscreened. All electrons are taken to have one mean free path λ, which isn't calculated. Correlations that make electrons heavier are left out."], "values": {"plasma_frequency_eV": 4.04, "rms_fermi_velocity_1e5_m_per_s": 5.06, "resistivity_times_mean_free_path_1e-16_ohm_m2": 16.6, "lowest_plasma_frequency_eV": 1.96, "highest_plasma_frequency_eV": 4.75, "resistivity_times_mean_free_path_along_best_axis_1e-16_ohm_m2": 12.0, "resistivity_times_mean_free_path_along_worst_axis_1e-16_ohm_m2": 70.7}, "structure": {"cell": {"a": 4.775, "c": 10.576}, "sites": [["Ba", "2g", 0, 0.5, 0.2467], ["Rh", "1a", 0, 0, 0], ["Pt", "1b", 0.5, 0.5, 0], ["Pt", "2g", 0, 0.5, 0.6208], ["Sb", "1c", 0.5, 0.5, 0.5], ["Sb", "1d", 0, 0, 0.5], ["Sb", "2g", 0, 0.5, 0.8805]], "relaxed_in": "r²SCAN", "starting_structure": "a calculated one from the Alexandria database"}, "ground_state": {"method": "r²SCAN", "program": "dft", "energy_above_hull_meV_per_atom": 19, "magnetic_order": "none"}, "notes_on_the_results": {"notes": ["The plasma frequency is 4.75 eV in the ab plane and 1.96 along c, with a root mean square of 4.04. On their own k-mesh, these sums have 0.59 states per eV and atom at the Fermi level.", "The resistivity times λ is 12.0 × 10⁻¹⁶ Ω m² in the ab plane and 70.7 along c, with a harmonic mean of 16.6."]}, "run_times": {"this_property": ["r²SCAN single point with band energies (10 atoms, 192 k-points, bands at 40 k-points): 28 s on 4 vCPUs (AMD EPYC).", "r²SCAN single point with band energies, 12 runs (10 atoms, 192 k-points): from 16 s (bands at 105 k-points) to 75 s (bands at 1,218 k-points) on 16 vCPUs (AMD EPYC), summing to 8.8 min.", "BoltzTraP2, band interpolation and Boltzmann transport, 5 runs (10 atoms): from 3 s (5 bands, 40 irreducible k-points) to 14 s (6 bands, 1,365 irreducible k-points) on 4 vCPUs (AMD EPYC), summing to 34 s.", "BoltzTraP2, band interpolation and Boltzmann transport (10 atoms, 6 bands, 3,654 irreducible k-points): 67 s on 32 vCPUs (AMD EPYC).", "Together these used 3.0 vCPU-hours."]}}